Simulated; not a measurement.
{"formula": "TbN", "space_group": "Fm-3m", "property": "band gap", "method": {"name": "HSE06, without phonons or spin–orbit coupling", "program": "our DFT code", "known_error": "In our tests on six semiconductors with 4f electrons in the core, HSE06's gap was narrower than the measured one, mostly an edge of absorption, by 0.35 eV on average and by up to 0.6."}, "notes": ["Real 4f levels can lie within the gap, and absorb light below it.", "The remaining notes are on the crystal's structure and ground state.", "Tb is calculated as trivalent, with its 4f electrons held in the core, so their moment and levels are left out. Its PAW file is pslibrary's, regenerated with an added f projector that was set by agreement with VASP."], "values": {"band_gap_eV": 0.79, "gap_type": "indirect", "valence_top_at": "Γ", "conduction_bottom_at": "X", "least_direct_gap_eV": 1.16, "least_direct_gap_at": "X"}, "structure": {"cell": {"a": 4.926}, "sites": [["Tb", "4a", 0, 0, 0], ["N", "4b", 0.5, 0.5, 0.5]], "relaxed_in": "r²SCAN", "starting_structure": "a measured one from the Crystallography Open Database"}, "ground_state": {"method": "r²SCAN", "program": "our DFT code", "energy_above_hull_meV_per_atom": 0, "band_gap_eV": 0.31, "magnetic_order_without_4f_moments": "none"}, "run_times": {"this_property": ["Our DFT code, HSE06 single point with band energies (2 atoms, 8×8×8 k-mesh, bands at 1 k-point): 10 s on 16 vCPUs (AMD EPYC)."]}}